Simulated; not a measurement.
{"formula": "CdSO4·H2O", "space_group": "P2_1/c", "property": "point defect", "of": {"defect": "H vacancy", "site": ["H", "4e", 0.4267, 0.0696, 0.3003]}, "method": {"name": "HSE06 supercell at one k-point, with the atoms held where r²SCAN left them after a search in PBEsol, and corrected for its size", "program": "VASP 6.6.1, with our DFT code for the band gap and the permittivities, and pydefect 0.10.1 for the correction"}, "notes": ["The remaining notes are on the crystal's structure and ground state.", "The gap in r²SCAN is typically 20 to 30% too narrow, by our tests."], "caution": "Some of these results are doubtful; see the notes after them.", "values": {"host_band_gap_eV": 5.62, "stable_charges": [1, 0, -1], "transition_levels": [{"charges": "+1/0", "above_valence_band_eV": 1.17, "below_conduction_band_eV": 4.46}, {"charges": "0/-1", "above_valence_band_eV": 1.58, "below_conduction_band_eV": 4.04}]}, "structure": {"cell": {"a": 7.646, "b": 7.438, "c": 8.168, "beta": 122.5}, "sites": [["Cd", "4e", 0.2162, 0.2389, 0.4547], ["H", "4e", 0.2071, 0.5199, 0.6908], ["H", "4e", 0.4267, 0.0696, 0.3003], ["S", "4e", 0.2562, 0.6185, 0.2425], ["O", "4e", 0.1135, 0.7356, 0.6148], ["O", "4e", 0.1328, -0.0001, 0.7885], ["O", "4e", 0.2771, 0.098, 0.235], ["O", "4e", 0.3302, 0.5142, 0.1349], ["O", "4e", 0.4351, 0.6979, 0.4161]], "relaxed_in": "r²SCAN", "starting_structure": "a calculated one from the Materials Project"}, "ground_state": {"method": "r²SCAN", "program": "our DFT code", "energy_above_hull_meV_per_atom": 0, "magnetic_order": "none"}, "notes_on_the_results": {"notes": ["Charges from +1 to −1 were calculated, in a supercell of 108 atoms whose images lie 10.6 Å apart. There, at one mean-value k-point, away from Γ, VASP relaxed about eleven defect structures with PBEsol, and then, with r²SCAN, the best at each charge that the defect held. A relaxation stops, often at its first step in the second functional, once it is predicted to gain under 4 meV more in the first or 8 meV in the second, and that gain is counted. One that runs out of steps may have up to 50 meV left. The size correction (after Kumagai and Oba) uses a static permittivity of 6.5 to 7.8 by axis. Of two sites it is on the one that is lowest at a charge of −1, by 0.03 eV in PBEsol. Its other charges were started only there, and on another site its levels may differ.", "VASP then ran HSE06 on three of the defect's structures and on the perfect cell, with the atoms held. Those are the states that were stable in r²SCAN or might become so, and the hybrid hasn't tested any other charge. The valence-band top is the perfect cell's highest level, moved by r²SCAN's step from its k-point to the true top, and the gap of 5.6 eV is HSE06's by our DFT code.", "As the Fermi level rises through the gap, the defect's charge goes from +1 to 0, then −1. (+1/0) lies 1.17 eV above the valence-band top and 4.46 eV below the conduction-band bottom. (0/−1) lies 1.58 eV above the valence-band top and 4.04 eV below the conduction-band bottom.", "Counting from the valence-band top, the study from r²SCAN's energies, in the same gap, has (+1/0) at 0.96 eV; (0/−1) at 1.69 eV.", "At a charge of −1, its nearest O (at first 0.99 Å away) moves about 0.15 Å outwards. At a charge of 0, with one unpaired electron and 84% of the atoms' spin on one O, its nearest O (at first 0.99 Å away) moves by under 0.05 Å on average. At a charge of +1, its nearest O (at first 0.99 Å away) moves about 0.55 Å inwards, and two O have formed a bond of 1.47 Å.", "At a charge of +1, HSE06 leaves a force of 0.9 eV/Å, net of any in the perfect cell, on an atom, so that state might gain up to some tenths of an eV by relaxing.", "In the study in r²SCAN, the last hole at a charge of +1 is bound hardly more deeply, if at all, than one that traps itself in the perfect crystal, which gains 0.85 eV with its self-interaction avoided. So it may belong or pass to the host, and that charge may not be stable. HSE06 often makes so wide a gap too narrow, by a few tenths of an eV or, in the widest, by over 2 eV, so levels may lie further from one edge or both than is given, and one just inside the true gap may be missed.", "At positive charges the search also started with the atom that has lost its H bonded to a neighbouring one. The sites were compared without such starts, which only the reported one had. Where that left a charge with several likely forms, r²SCAN relaxed each, and chose among them. A lower form that none of the starts leads to isn't ruled out."], "on_the_method": {"known_error": "This sort of defect wasn't checked systematically, but donors' levels deeper than 0.1 eV were 0.3 eV from measured ones on average, and anion vacancies' 0.5 eV."}}, "run_times": {"this_property": ["Our DFT code, r²SCAN single point (36 atoms, 3×3×3 k-mesh): 8 s on 4 vCPUs (AMD EPYC).", "Our DFT code, HSE06 single point (36 atoms, 20 k-points): 95 s on 16 vCPUs (AMD EPYC).", "Our DFT code, r²SCAN single point with band energies (36 atoms, 48 k-points, bands at 4 k-points): 8 s on 16 vCPUs (AMD EPYC).", "Our DFT code, r²SCAN DFPT Γ-point phonons, permittivity and Born charges with their ground state (36 atoms, 3×3×3 k-mesh, further k-points of its own for the field's response): 82 s on 16 vCPUs (AMD EPYC).", "pydefect, finite-size charge corrections, 13 runs: 2 to 3 s each on 4 vCPUs, summing to 28 s.", "Its runs, timed or not, include those on the perfect crystal, and the semilocal search for the defect's structures."]}}